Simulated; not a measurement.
{"formula": "Nb3V4W2", "space_group": "P-3m1", "property": "Bader charges", "method": {"name": "r²SCAN, with Bader's analysis of the density", "program": "our DFT code", "known_error": "In our tests on over 100 crystals, our DFT code's and VASP's mean charges of an element differed by 0.01 e in the median, and by about 0.3 e at most, in perchlorates, where our DFT code's match a calculation with all the electrons."}, "notes": ["Sites are numbered by element in the order of the structure's list, and are given only where an element's atoms differ by 0.05 e or more.", "A Bader charge is not an oxidation state: in a salt it's usually smaller, and in an alloy it also counts how the atoms share the space.", "Our own script averages the atoms' charges, and gives any maximum of the density on a bond between two like atoms of a non-metal or metalloid to those atoms.", "Electrons between the atoms, as in an electride, count as an atom's unless the density has a maximum there.", "The values leave out spin–orbit coupling."], "caution": "The crystal's structure or ground state is in some doubt; see the notes after the results.", "structure": {"cell": {"a": 4.433, "c": 8.122}, "sites": [["Nb", "1a", 0, 0, 0], ["Nb", "2d", "1/3", "2/3", 0.4389], ["V", "2c", 0, 0, 0.3273], ["V", "2d", "1/3", "2/3", 0.1095], ["W", "2d", "1/3", "2/3", 0.7854]], "relaxed_in": "r²SCAN", "starting_structure": "a calculated one from the Alexandria database"}, "values": {"mean_charges_e": {"Nb": 0.19, "V": 0.48, "W": -1.25}, "charges_of_unlike_sites_e": {"Nb1": 0.31, "Nb2": 0.14, "V1": 0.44, "V2": 0.52}, "mean_basin_volumes_Å3": {"Nb": 16.2, "V": 11.7, "W": 21.4}}, "ground_state": {"method": "r²SCAN", "program": "our DFT code", "energy_above_hull_meV_per_atom": 96, "magnetic_order": "antiferromagnetic", "kind_of_order_is_decided_in_this_method": false}, "notes_on_the_results": {"notes": ["The remaining notes are on the crystal's structure and ground state.", "The magnetic order is undecided, since the lowest states are too close to rank with confidence. DFT often gives a metal weak moments that the real one lacks, so this one's may not be real."]}, "run_times": {"this_property": ["Our DFT code, r²SCAN single point with Bader charges (18 atoms, 432 k-points, spin-polarised): 2.4 min on 16 vCPUs (AMD EPYC)."]}}